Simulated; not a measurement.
{"formula": "Pd14AgZn", "space_group": "Amm2", "property": "orbital make-up of the electronic states", "method": {"name": "r²SCAN, with Löwdin's projections of the states", "program": "our DFT code", "known_error": "In our tests on 61 crystals, our DFT code and VASP agreed within 0.05 eV on a centre and 1 point on a share nine times in ten, but another choice of orbitals often changes a share by 10 to 60% of itself, and typically moves a centre by 0.1 eV, or by 0.3 for an early metal's d and 0.7 for a metal's p."}, "notes": ["Our DFT code projects the states on free atoms' orbitals, made orthogonal by Löwdin's method, and our own script averages over energy, so counts and shares are approximate.", "A shell's centre is the mean energy of the middle 80% of its filled states, over all its element's atoms, and its marks are the means around their 10% and 90% points. Its count includes its share of the bonds, so a formally empty shell has one too.", "In our tests against measurement (in arXiv:1505.05245 and arXiv:2007.11150), r²SCAN put the d states of Zn and Cd 1.6 to 3.2 eV too high.", "Energies are from the Fermi level, and states are counted down to −12 eV, or −17 for Zn 3d. A shell may have gaps between its marks, so its centre is a mean and needn't be a level. Weight in a distant band can pull a mark far out, and the centre too.", "Densities of states are of both spins, and are converged to about 5%, except beside narrow peaks and in dips. Those at the Fermi level are averaged over about 0.1 eV, so beside a steep edge they take in its tail.", "The rest of the states lies in shells that aren't named, such as most elements' outer s, or in no orbital, as between the atoms. Most metals' empty p shells aren't projected on, so their neighbours' counts and shares take in part of that weight."], "caution": "The crystal's structure or ground state is in some doubt; see the notes after the results.", "structure": {"cell": {"a": 9.085, "b": 5.521, "c": 9.565}, "sites": [["Pd", "2a", 0, 0, 0], ["Pd", "2a", 0, 0, 0.4994], ["Pd", "4c", 0.2482, 0, 0.6649], ["Pd", "4c", 0.2543, 0, 0.1669], ["Pd", "4d", 0, 0.2493, 0.2498], ["Pd", "4e", 0.5, 0.2486, 0.5799], ["Pd", "8f", 0.2519, 0.2476, 0.4152], ["Ag", "2b", 0.5, 0, 0.8295], ["Zn", "2b", 0.5, 0, 0.3314]], "relaxed_in": "r²SCAN", "starting_structure": "a calculated one from the Alexandria database"}, "values": {"filled_shells": {"Pd 4d": {"electrons_per_atom": 9.3, "centre_eV": -2.5, "lower_mark_eV": -4.6, "upper_mark_eV": -0.5}, "Ag 4d": {"electrons_per_atom": 9.8, "centre_eV": -4.42, "lower_mark_eV": -5.4, "upper_mark_eV": -2.0}, "Zn 3d": {"electrons_per_atom": 10.0, "centre_eV": -7.0, "lower_mark_eV": -7.1, "upper_mark_eV": -6.5}}, "states_at_the_fermi_level_per_eV_per_atom": 1.03, "mean_states_per_eV_per_atom_in_ranges_from_the_fermi_level": {"−1.5 to 0 eV": 1.69, "−0.3 to 0 eV": 1.45, "0 to 0.3 eV": 0.95, "0 to 1.5 eV": 0.41}, "shares_at_the_fermi_level_percent": {"Pd 4d": 91, "Ag 4d": 1, "the rest": 8}, "states_at_the_fermi_level_per_eV_per_atom_of_its_element": {"Pd 4d": 1.08, "Ag 4d": 0.092, "Zn 3d": 0.005}}, "ground_state": {"method": "r²SCAN", "program": "our DFT code", "energy_above_hull_meV_per_atom": 27, "magnetic_order": "ferromagnetic", "kind_of_order_is_decided_in_this_method": false}, "notes_on_the_results": {"notes": ["Within 1.5 eV of the Fermi level the density of states, per eV and atom and averaged over about 0.1 eV, is highest (1.92) at −0.50 eV. Within 1.5 eV of the Fermi level it is lowest (0.24) at +0.90 eV.", "The remaining notes are on the crystal's structure and ground state.", "The magnetic order is undecided, since the lowest states are too close to rank with confidence. DFT often gives a metal weak moments that the real one lacks, so this one's may not be real."]}, "run_times": {"this_property": ["Our DFT code, r²SCAN single point with density of states (16 atoms, 256 k-points, 1,568-point k-mesh for the density of states, spin-polarised): 6.0 min on 16 vCPUs (Intel Xeon)."]}}